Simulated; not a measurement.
{"formula": "C16H16FN3O4", "space_group": "P-1", "property": "orbital make-up of the electronic states", "method": {"name": "r²SCAN+rVV10, with Löwdin's projections of the states", "program": "our DFT code", "known_error": "In our tests on 61 crystals, our DFT code and VASP agreed within 0.05 eV on a centre and 1 point on a share nine times in ten, but another choice of orbitals often changes a share by 10 to 60% of itself, and typically moves a centre by 0.1 eV, or by 0.3 for an early metal's d and 0.7 for a metal's p."}, "notes": ["Our DFT code projects the states on free atoms' orbitals, made orthogonal by Löwdin's method, and our own script averages over energy, so counts and shares are approximate.", "A shell's centre is the mean energy of the middle 80% of its filled states, over all its element's atoms, and its marks are the means around their 10% and 90% points. Its count includes its share of the bonds, so a formally empty shell has one too.", "What a shell has below the lowest energy that is counted, as in the 2s bands of N, O and F, is left out, so its count can be short.", "Energies are from the valence-band top, and states are counted down to −12 eV. A shell may have gaps between its marks, so its centre is a mean and needn't be a level. Weight in a distant band can pull a mark far out, and the centre too.", "The shares of the highest filled and the lowest empty state are means over any states that are degenerate with them. Those within 0.3 eV can differ, since a flatter band nearby can outweigh that state.", "The rest of the states lies in shells that aren't named, such as most elements' outer s, or in no orbital, as between the atoms.", "The remaining notes are on the crystal's structure and ground state.", "In a crystal of molecules, the gap in r²SCAN+rVV10 was typically 35 to 45% narrower than by G₀W₀ in our tests."], "structure": {"cell": {"a": 8.411, "b": 8.729, "c": 11.036, "alpha": 72.94, "beta": 69.66, "gamma": 75.59}, "sites": [["C", "2i", -0.0058, 0.2952, 0.4881], ["C", "2i", 0.0465, 0.144, 0.561], ["C", "2i", 0.0915, 0.7513, 0.0851], ["C", "2i", 0.1111, 0.8996, 0.2147], ["C", "2i", 0.1079, 0.3808, 0.3828], ["C", "2i", 0.1524, 0.596, 0.8017], ["C", "2i", 0.2101, 0.0004, 0.1033], ["C", "2i", 0.2178, 0.0742, 0.5248], ["C", "2i", 0.2348, 0.9666, 0.9796], ["C", "2i", 0.277, 0.1293, 0.1094], ["C", "2i", 0.2818, 0.3126, 0.3476], ["C", "2i", 0.3216, 0.0672, 0.8627], ["C", "2i", 0.3352, 0.1579, 0.4186], ["C", "2i", 0.3671, 0.2246, -0.0053], ["C", "2i", 0.3864, 0.194, 0.8692], ["C", "2i", 0.4717, 0.2845, 0.6362], ["H", "2i", 0.0456, 0.6482, 0.0798], ["H", "2i", 0.0143, 0.6438, 0.8274], ["H", "2i", 0.0623, 0.5014, 0.3314], ["H", "2i", 0.182, 0.5103, 0.8892], ["H", "2i", 0.1844, 0.5306, 0.7239], ["H", "2i", 0.2212, 0.7773, 0.8284], ["H", "2i", 0.2585, 0.1519, 0.2051], ["H", "2i", 0.2556, 0.9539, 0.5814], ["H", "2i", 0.3348, 0.0434, 0.7686], ["H", "2i", 0.3673, 0.5164, 0.2183], ["H", "2i", 0.3409, 0.2914, 0.6343], ["H", "2i", 0.4203, 0.3586, 0.0836], ["H", "2i", 0.47, 0.1046, 0.3905], ["H", "2i", 0.4491, 0.829, 0.3873], ["H", "2i", 0.471, 0.6141, 0.4352], ["H", "2i", 0.5228, 0.3608, 0.2416], ["O", "2i", 0.0724, 0.9378, 0.3328], ["O", "2i", 0.251, 0.7237, 0.7531], ["O", "2i", 0.4377, 0.3481, 0.9912], ["O", "2i", 0.4703, 0.2972, 0.7628], ["N", "2i", 0.0548, 0.776, 0.2075], ["N", "2i", 0.1738, 0.8395, 0.9726], ["N", "2i", 0.3986, 0.3936, 0.2369], ["F", "2i", 0.1732, 0.6392, 0.4764]], "relaxed_in": "r²SCAN+rVV10", "starting_structure": "a measured one from the Crystallography Open Database"}, "values": {"filled_shells": {"C 2p": {"electrons_per_atom": 2.6, "centre_eV": -5.47, "lower_mark_eV": -9.9, "upper_mark_eV": -1.1}, "H 1s": {"electrons_per_atom": 0.6, "centre_eV": -5.96, "lower_mark_eV": -9.9, "upper_mark_eV": -2.9}, "O 2p": {"electrons_per_atom": 4.4, "centre_eV": -4.71, "lower_mark_eV": -8.9, "upper_mark_eV": -1.1}, "N 2p": {"electrons_per_atom": 3.8, "centre_eV": -4.6, "lower_mark_eV": -9.7, "upper_mark_eV": -1.0}, "F 2p": {"electrons_per_atom": 5.3, "centre_eV": -6.32, "lower_mark_eV": -9.6, "upper_mark_eV": -3.5}}, "shares_within_0.3_eV_of_the_valence_band_top_percent": {"C 2p": 64, "O 2p": 18, "N 2p": 14, "H 1s": 1, "F 2p": 1, "the rest": 3}, "shares_within_0.3_eV_of_the_conduction_band_bottom_percent": {"C 2p": 70, "N 2p": 16, "O 2p": 9, "H 1s": 1, "the rest": 4}, "shares_of_the_highest_filled_state_percent": {"C 2p": 71, "O 2p": 19, "N 2p": 7, "the rest": 1}, "shares_of_the_lowest_empty_state_percent": {"C 2p": 69, "N 2p": 17, "O 2p": 9, "H 1s": 1, "the rest": 4}}, "ground_state": {"method": "r²SCAN+rVV10", "program": "our DFT code", "energy_above_hull_meV_per_atom": 256, "magnetic_order": "none"}, "notes_on_the_results": {"notes": ["The remaining notes are on the crystal's structure and ground state.", "Its volume ends 9% smaller than in the measured structure from which it began. The calculation leaves out thermal and zero-point expansion."]}, "run_times": {"this_property": ["Our DFT code, r²SCAN+rVV10 single point with density of states (80 atoms, 36 k-points, 294-point k-mesh for the density of states): 5.2 min on 16 vCPUs (Intel Xeon)."]}}